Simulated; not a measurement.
{"formula": "La2Ru2In", "space_group": "C2/c", "property": "optical response and colour of a metal", "method": {"name": "r²SCAN", "program": "dft", "known_error": "In our tests on 21 metals, its reflectance near 633 nm missed the measured one by 4 percentage points in the median, but by 19 to 28 in copper, TiN and AuAl₂, and in an earlier test by 38 in VN."}, "notes": ["The spectrum is that of independent particles, without local fields or spin–orbit coupling. The free electrons' damping isn't calculated, but taken as 0.1 eV. The transitions between bands are smeared by 0.1 eV, and their lifetimes, which would smooth peaks and dips, are left out.", "A reflectance is a flat surface's at normal incidence, and the colour is that of its mirror reflection in daylight. They and ε are means over polarisations. The film is free-standing and has that mean ε, and the sunlight is AM1.5G. The sphere is far smaller than the wavelength, and a value for a range is a mean over photon energy.", "r²SCAN misplaces the f levels of La, so the transitions from or to them are unreliable.", "The lowest plasmon is taken as the first energy at which ε₁ rises through zero with an ε₂ under 2, or under 5 if that zero is sharp. The strongest peak of energy loss can lie far higher. Over 8 eV ε₁ often grazes zero, so the plasmon can be many eV wide, and another zero could have counted. Its energy hasn't been tested against measurement."], "values": {"unscreened_plasma_energy_of_free_electrons_eV": 2.29, "least_unscreened_plasma_energy_over_polarisations_eV": 1.6, "polarisation_of_plasmon_and_onset": "in the direction in which the crystal conducts best", "lowest_plasmon_eV": 10.68, "interband_onset_eV": null, "reflectance_percent": {"450 nm": 55, "550 nm": 55, "633 nm": 54, "650 nm": 54}, "permittivity_at_633_nm": {"ε1": 4.3, "ε2": 26}, "interband_ε2": {"0.5 eV": 38, "0.75 eV": 32, "1 eV": 32, "1.25 eV": 31, "1.5 eV": 29, "2 eV": 25, "3 eV": 16, "5 eV": 7.6}, "colour_CIELAB": {"L*": 79, "a*": 0, "b*": 0, "C*": 0}, "sunlight_absorbed_by_an_opaque_piece_percent": 44, "daylight_through_a_10_nm_film_percent": 18, "width_of_hyperbolic_range_eV": 0.0, "absorption_of_a_small_sphere_in_water_um2_per_um3": {"400 to 700 nm": 13, "700 to 1350 nm": 4.1}, "mean_interband_ε2_from_800_to_2500_nm": 32}, "structure": {"cell": {"a": 10.46, "b": 6.029, "c": 8.219, "beta": 112.91}, "sites": [["La", "8f", 0.1517, 0.1387, 0.1666], ["Ru", "8f", 0.1479, 0.3346, 0.5362], ["In", "4e", 0, 0.6085, 0.25]], "relaxed_in": "r²SCAN", "starting_structure": "a calculated one from the Open Quantum Materials Database"}, "ground_state": {"method": "r²SCAN", "program": "dft", "energy_above_hull_meV_per_atom": 28, "magnetic_order": "none"}, "notes_on_the_results": {"notes": ["The free electrons' plasma energy is 2.29 eV (2.9 at 16° from a, 2.2 at 39° from c and 1.6 along b). The plasmon is given for light polarised in the direction in which the crystal conducts best. That polarisation's ε₁ first rises through zero at 0.59 eV, but with an ε₂ of 41 that is too damped to count as a plasmon. The lowest zero that is sharp, or has little loss, is the plasmon at 10.68 eV.", "For light polarised in the direction in which the crystal conducts best, the ε₂ of the transitions between bands is already over 1 at 0.3 eV, the lowest energy that is looked at, so no onset is given. A clear window, in which it stays under 1 just above the plasmon, is looked for only where the plasmon lies under 5 eV.", "At 633 nm, by axis, ε is 2.2 + 35i at 44° from a, 3.9 + 21i at 21° from c and 6.7 + 21i along b. Depending on the polarisation, the reflectance runs from 50 to 63%, a contrast of 13 points.", "The absorption of a small sphere of it in water has no strong, clear peak between 0.5 and 5 eV, but rises to 70 μm² per μm³ by 5 eV. The sphere's plasmon needs ε₁ near −3.5 and a small ε₂.", "From 2.20 eV to 2.83 eV, ε₁ is negative for one polarisation and positive for another, and that is the widest of several such stretches. But to count as hyperbolic it has to be larger in size than ε₂ in both, and no such range is 0.05 eV wide. Within that stretch it comes nearest at 2.56 eV, where ε is −4.2 + 30i at 41° from c and 2.7 + 19i along b."]}, "run_times": {"this_property": ["r²SCAN single point with independent-particle optics (10 atoms, 245 k-points, 203 bands, k·p interpolation between the k-points): 4.6 min on 4 vCPUs (AMD EPYC)."]}}